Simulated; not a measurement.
{"formula": "BaSrZn2O2Se2", "space_group": "P3m1", "property": "point defect", "of": {"defect": "N on Se's site", "site": ["Se", "1b", "1/3", "2/3", 0.2145]}, "method": {"name": "r²SCAN supercell at one k-point, searched from several starting structures in PBEsol, relaxed in VASP, given its energies by single points in our DFT code, corrected for its size, and set against HSE06's band edges", "program": "VASP 6.6.1 for the supercells' structures, with our DFT code for their energies, our DFT code for the band edges and the permittivity, and pydefect 0.10.1 for the correction", "known_error": "Twenty-four acceptors' levels were 0.26 eV from measured ones on average, and mostly too deep; formation energies were 0.5 eV off for Schottky and Frenkel pairs, nearly all in halides, and a like calculation of neutral oxygen vacancies was 0.8 eV off. All those tests but the oxygen vacancies' had VASP's energies for the supercells, and not our DFT code's. The cells weren't relaxed again in our DFT code, which would usually change the energies only slightly. A capture's relaxation and emission peak are more sensitive to that."}, "notes": ["N₂ and O₂ are taken as no richer than at 1000 K and 1 bar, and all else is at 0 K.", "The remaining notes are on the crystal's structure and ground state.", "The gap in r²SCAN is typically 20 to 30% too narrow, by our tests."], "caution": "Some of these results are doubtful; see the notes after them.", "values": {"host_band_gap_eV": 3.14, "stable_charges": null, "transition_levels": [{"charges": "0/-1", "above_valence_band_eV": 1.09, "below_conduction_band_eV": 2.05}], "formation_energy_with_fermi_level_at_valence_band_top_eV": {"+1": null, "0": 3.06, "-1": 4.14}, "formation_energy_with_fermi_level_in_mid_gap_eV": 2.58, "growth_for_these_energies": {"favours_the_defect": "most", "chemical_potentials_from_elements_at_0_K_eV": {"N": -1.03, "Se": -1.99}, "in_equilibrium_with": ["the phases into which the crystal would decompose, in its place", "N₂ gas at 1000 K and 1 bar", "solid ZnO from the Materials Project", "solid SrSe from the Materials Project", "solid Sr₄Zn₅₁ from the Materials Project", "solid SrZnO₂ from the Materials Project"]}, "unpaired_electrons": {"0": 1, "-1": 0}, "capture_of_a_carrier": {"charge_before": 0, "captures": "electron", "zero_phonon_line_eV": 2.05, "relaxation_energy_eV": 0.82, "mean_phonon_energy_meV": 32, "huang_rhys_factor": null, "classical_barrier_to_nonradiative_capture_eV": null, "emission_peak_if_radiative_eV": 1.23, "emission_width_at_300_K_eV": 0.51}}, "structure": {"cell": {"a": 4.091, "c": 12.048}, "sites": [["Ba", "1a", 0, 0, 0], ["Sr", "1b", "1/3", "2/3", 0.4996], ["Zn", "1c", "2/3", "1/3", 0.2891], ["Zn", "1c", "2/3", "1/3", 0.7716], ["O", "1c", "2/3", "1/3", 0.4456], ["O", "1c", "2/3", "1/3", 0.9285], ["Se", "1a", 0, 0, 0.6974], ["Se", "1b", "1/3", "2/3", 0.2145]], "relaxed_in": "r²SCAN", "starting_structure": "a calculated one from the Open Quantum Materials Database"}, "ground_state": {"method": "r²SCAN", "program": "our DFT code", "energy_above_hull_meV_per_atom": 24, "magnetic_order": "none"}, "notes_on_the_results": {"notes": ["Charges from +1 to −1 were calculated, in a supercell of 56 atoms whose images lie 10.8 Å apart. There, at one mean-value k-point, away from Γ, VASP relaxed ten defect structures with PBEsol, and then, with r²SCAN, the best at each charge that the defect held. A relaxation stops, often at its first step in the second functional, once it is predicted to gain under 4 meV more in the first or 8 meV in the second, and that gain is counted. One that runs out of steps may have up to 50 meV left. The size correction (after Kumagai and Oba) uses a static permittivity of 9.0 to 11.9 by axis. Of two sites it is on the one that is lowest at a charge of −1, by 0.02 eV in PBEsol. Its other charges were started only there, and on another site its levels may differ.", "Aligned by the mean electrostatic potential, HSE06's valence-band top lies 0.39 eV below r²SCAN's, and its conduction-band bottom 0.18 eV above r²SCAN's, whose gap is 2.57 eV with the supercell's settings. Unless it is said below, a deep level stays put while those edges move, so its depth changes by that edge's shift.", "The formation energies and levels are from single points in our DFT code with r²SCAN, at the same k-point, on the structures that VASP relaxed: the perfect cell's and the defect's at charges of +1, 0 and −1. The elements' energies are our DFT code's too, as the chemical potentials are. The structures, the spins, the orbitals that decide which states count and the relaxation that follows a capture are VASP's. So are r²SCAN's own gap and band edges above.", "It isn't known whether the defect can turn positive.", "At a charge of −1, it has 3 Zn at 1.98 Å and 3 Ba at 3.32 Å, where Se had 3 Zn at 2.53 Å, 1 Sr at 3.43 Å and 3 Ba at 3.50 Å (of which 1 Sr is now 3.69 Å away). At a charge of 0, with one unpaired electron and 74% of the atoms' spin on one N, it has 3 Zn at 2.02 Å and 1 Sr at 3.29 Å, where Se had 3 Zn at 2.53 Å, 1 Sr at 3.43 Å and 3 Ba at 3.50 Å (of which 3 Ba are now 3.78 Å away), and lies 0.4 Å off the site.", "These energies put the crystal 24 meV per atom above its competing phases of other formulas, which is within the functional's error, so it is taken as level with them, which narrows the chemical potentials' range or fixes them.", "At a charge of 0 the defect can capture an electron from the conduction-band bottom, which frees 2.05 eV. The atoms then move, by 4.5 amu^½ Å in mass-weighted distance, and give 0.82 eV to phonons, so the emission peaks at 1.23 eV. Of that relaxation, 0.25 eV is the correction for the cell's size, mostly for the ions' polarisation beyond it. The motion and its forces are only those within the cell. By the forces that set off that motion, the phonons' mean energy is 32 meV. That makes the band 0.38 eV wide at half its height in the cold, and 0.51 eV at 300 K. The classical barrier to capture and the Huang–Rhys factor are too sensitive to the small forces that were left on the initial structure to be given. Any error in HSE06's gap passes into these energies. Stiff modes rule the phonons' mean energy, so a Huang–Rhys factor made from it would be a lower bound. In our tests in GaN, this method's emission peaks were 0.15 to 0.9 eV too low.", "Only the nearest neighbours are listed, so longer bonds may be left out. HSE06 often makes so wide a gap too narrow, by a few tenths of an eV or, in the widest, by over 2 eV, so levels may lie further from one edge or both than is given, and one just inside the true gap may be missed. The edges' error also passes into the formation energies of charged states, and of those with a shallow or localised carrier.", "With two or more holes, this defect may have a lower structure than the search found, since the atoms around it can then bond or move in more ways than were tried. So the values that this is likeliest to change aren't given, and the others are for the structures that were found."]}, "run_times": {"this_property": ["Our DFT code, r²SCAN single point (8 atoms, 72 k-points): 9 s on 4 vCPUs (AMD EPYC).", "Our DFT code, HSE06 single point (8 atoms, 72 k-points): 26 s on 16 vCPUs (AMD EPYC).", "Our DFT code, r²SCAN single point with band energies (8 atoms, 144 k-points, bands at 4 k-points): 9 s on 4 vCPUs (AMD EPYC).", "Our DFT code, r²SCAN DFPT Γ-point phonons, permittivity and Born charges with their ground state (8 atoms, 144 k-points, further k-points of its own for the field's response): 45 s on 16 vCPUs (AMD EPYC).", "pydefect, finite-size charge corrections, 11 runs: 2 to 4 s each on 4 vCPUs (AMD EPYC), summing to 30 s.", "Our DFT code, r²SCAN single point, 4 runs (56 atoms, 1 k-point): from 35 s (charged cell) to 80 s (spin-polarised) on 4 vCPUs (Intel Xeon), summing to 3.3 min.", "Its runs, timed or not, include those on the perfect crystal, and any on an element, but not those behind its hull of competing phases."]}}